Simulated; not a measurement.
{"material": "amorphous C₈₆Si₁₄ at 2.152 g/cm³", "family": "covalent amorphous films", "design": {"base": "C", "second": "Si", "second_percent": 14, "third": null, "third_percent": 0, "fourth": null, "fourth_percent": 0, "packing": 70}, "nominal_atomic_percent": {"C": 86.0, "Si": 14.0}, "method": "Learned potentials (NEPs) cooled 6 melts of about 100 atoms (starting temperature 4000 to 5000 K) at 38 to 620 K/ps, at the design's density. Of several coolings of each, the amorphous one of lowest energy was annealed by the learned potential PET-MAD. The amorphous ones were 5 from NEP89. r²SCAN+rVV10 then relaxed each glass's atoms at 0 K. Springs hindered gas molecules from forming while it was hot, and where there is Si they also hinder any O from bonding to C or H. The density is an input. So fast a quench leaves far more dangling bonds than a real film has, and the composition may really crystallise or unmix. VASP then calculated the cells in r²SCAN+rVV10 at one k-point, without spin. A cell counts as relaxed if no force is over 0.15 eV/Å. A learned potential proposes how the ions follow a strain or a field, and directions in which it slides are pinned. That can leave one cell's modulus a fifth too high. The moduli are Voigt's averages, an upper bound. Neighbours are counted within 0.4 Å of the sum of their covalent radii but not across four-membered rings, and their means are over the atoms other than hydrogen. The mean bond length averages each kind of bond's median, and leaves out bonds to hydrogen. The formation energy is from the elements' crystals and molecules, whose runs had their own cutoff and k-meshes, with no correction. The electrons' responses are plain r²SCAN's. The spectrum is of independent electrons on a finer mesh, with the empty bands raised by HSE06's shift. The index is at 633 nm, from ε∞ in a finite field, with that spectrum's dispersion. A defect's absorption can pull a cell's index below √ε∞.", "check_against_measurements": {"summary": "Against measurements on deposited films, at their measured densities, this method's mean error, and its root-mean-square error in a change, were: Young's modulus 15% high and 31% (9 cases, and 4 with no value); index 31% high and 76% (10 cases, and 7 with no value); dielectric constant κ 4% low and 23% (13 cases, and 1 with no value). Over amorphous materials of all sorts, they were 1% high and 2% for 50 bond lengths, and 1% high and 13% for 53 coordination numbers. The index did no better than predicting no change. No formation energy or thermal conductivity was compared.", "properties": {"Young's modulus": {"bar": "missed, with an error in a change of 31%, against a bar of 22% and 143% for predicting no change", "least_change_taken_as_resolved": "37%"}, "dielectric constant κ": {"bar": "missed, with an error in a change of 23%, against a bar of 15% and 40% for predicting no change", "least_change_taken_as_resolved": "27%"}, "mean bond length": {"bar": "missed, with an error in a change of 2.7% among films, against a bar of 2% and 22% for predicting no change", "least_change_taken_as_resolved": "4%"}, "mean coordination number": {"bar": "missed, with an error in a change of 13% (15% among films), against a bar of 10% and 69% for predicting no change", "least_change_taken_as_resolved": "17%"}}, "failed": {"refractive index": "an error in a change of 76%, against a bar of 3.5% and 18% for predicting no change"}}, "caution": "Some of these results are doubtful; see the notes after them.", "density_g_per_cm3": {"mean": 2.152, "standard_error": 0.0, "cells": 5}, "youngs_modulus_gpa": {"mean": 200.032, "standard_error": 6.544, "cells": 5}, "mean_coordination": {"mean": 3.208, "standard_error": 0.01, "cells": 5}, "mean_bond_length_angstrom": {"mean": 1.602, "standard_error": 0.004, "cells": 5}, "formation_energy_ev_per_atom": {"mean": 0.582, "standard_error": 0.018, "cells": 5}, "pressure_gpa": {"mean": -4.369, "standard_error": 1.493, "cells": 5}, "reuss_lower_bound_on_youngs_modulus_gpa": 158.165, "neighbours": {"C": {"C": {"number": 2.614, "median_distance_angstrom": 1.439}, "Si": {"number": 0.463, "median_distance_angstrom": 1.9}}, "Si": {"C": {"number": 2.843, "median_distance_angstrom": 1.9}, "Si": {"number": 1.171, "median_distance_angstrom": 2.393}}}, "notes_on_the_results": {"remarks": ["1 of the 6 melts ended with crystallites or stacked layers, and is left out.", "Cell 2 gave no response to a field. The electrons didn't reach self-consistency.", "Cell 3 gave no response to a field. Its gap in r²SCAN is under 0.25 eV, which is too narrow for a finite field.", "Cell 4 gave no response to a field. Its gap in r²SCAN is under 0.25 eV, which is too narrow for a finite field.", "HSE06's highest filled and lowest empty levels at Γ, which may be a defect's, lie 0.38, 0.38, 0.30 eV apart in the cells. It puts the six levels on each side of the gap 0.41 eV further apart, on average, than r²SCAN does."]}, "run_times": ["melt and quenches on learned NEPs in LAMMPS, and an anneal on PET-MAD-S 1.6, 6 runs (100 atoms): 5,088 to 7,277 s each on 4 vCPUs (AMD EPYC).", "r²SCAN+rVV10 relaxation in VASP, 5 runs (100 atoms): 422 to 776 s each on 16 vCPUs (AMD EPYC, Intel Xeon).", "a step, with no result, 3 runs: 52 to 3,837 s each on 16 vCPUs (AMD EPYC).", "r²SCAN+rVV10 elastic constants in VASP, 5 runs (100 atoms): 799 to 1,055 s each on 16 vCPUs (AMD EPYC).", "HSE06 levels in VASP, 3 runs (100 atoms): 81 to 161 s each on 16 vCPUs (AMD EPYC).", "r²SCAN optical spectrum in VASP, 3 runs (100 atoms): 358 to 431 s each on 16 vCPUs (AMD EPYC)."]}